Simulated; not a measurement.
{"formula": "Cs4SmTb3Se8", "space_group": "R-3m", "property": "effective masses", "method": {"name": "r²SCAN+rVV10 without spin–orbit coupling or phonons, as the bare bands' conductivity masses, averaged over each edge's carriers at 300 K", "program": "Our DFT code and BoltzTraP2 26.3.1", "known_error": "We have no test with 4f electrons in the core, and in our tests against HSE06 with spin–orbit coupling, r²SCAN's mean masses were 8% off for the electrons of 12 semiconductors and 13% off for the holes of nine, which were mostly too light."}, "notes": ["A carrier's mass is the harmonic mean over directions.", "The distance to the next band is the least at one k-point, among the states within 0.1 eV of the edge.", "Real 4f levels, which are left out, can lie within the gap, and then take the place of a band edge.", "Spin–orbit coupling splits a degenerate valence top, and can make the holes' density-of-states mass lighter.", "The calculated cell is nearly 4 copies of a smaller one. That folds the bands, so the next band can be the same one, brought from another wavevector.", "The remaining notes are on the crystal's structure and ground state.", "Sm and Tb are calculated as trivalent, with their 4f electrons held in the core, so those moments and levels are left out. Their PAW files are pslibrary's, regenerated with an added f projector that was set by agreement with VASP.", "Sm's empty 4f level may really lie below the conduction band, and narrow the gap.", "The gap in r²SCAN+rVV10 is usually too narrow, unless a real 4f level lies inside it."], "values": {"electron_mass_mₑ": 0.47, "electron_masses_by_direction_mₑ": {"in the ab plane": 0.43, "along c": 0.57}, "electron_density_of_states_mass_mₑ": 1.2, "effective_density_of_conduction_states_at_300_K_per_cm3": 3.2e+19, "distance_to_the_next_conduction_band_eV": 0.0, "hole_mass_mₑ": 0.73, "hole_masses_by_direction_mₑ": {"in the ab plane": 0.52, "along c": 3.7}, "hole_density_of_states_mass_mₑ": 1.5, "effective_density_of_valence_states_at_300_K_per_cm3": 4.6e+19, "distance_to_the_next_valence_band_eV": 0.0}, "structure": {"cell": {"a": 8.477, "c": 24.963}, "sites": [["Cs", "3a", 0, 0, 0], ["Cs", "9e", 0.5, 0, 0], ["Sm", "3b", 0, 0, 0.5], ["Tb", "9d", 0.5, 0, 0.5], ["Se", "6c", 0, 0, 0.229], ["Se", "18h", 0.1649, 0.8351, 0.1039]], "relaxed_in": "r²SCAN+rVV10", "starting_structure": "a calculated one from the Alexandria database"}, "ground_state": {"method": "r²SCAN+rVV10", "program": "our DFT code", "energy_above_hull_meV_per_atom": 3, "magnetic_order_without_4f_moments": "none"}, "notes_on_the_results": {"notes": ["Three bands meet at the conduction bottom, to within 5 meV.", "Two bands meet at the valence top, to within 5 meV."]}, "run_times": {"this_property": ["Our DFT code, r²SCAN+rVV10 single point with band energies, 6 runs (16 atoms, 25 k-points): from 7 s (bands at 17 k-points) to 78 s (bands at 320 k-points) on 16 vCPUs (Intel Xeon), summing to 4.1 min.", "BoltzTraP2, band interpolation and Boltzmann transport (16 atoms, 7 bands, 563 irreducible k-points): 9 s on 4 vCPUs (AMD EPYC).", "Together these used 66 vCPU-minutes."]}}